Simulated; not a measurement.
{"formula": "Ca", "space_group": "Fm-3m", "property": "a first look at the mean thermal expansion and, from orthorhombic up, each axis's", "method": {"name": "quasi-harmonic phonons in a learned potential, starting from the crystal as relaxed in r²SCAN", "program": "the learned potential PET-MAD", "settings": {"potential": "PET-MAD"}, "run_in": "PET-MAD", "by_quantity": ["bulk modulus: PET-MAD, Reuss's bound at 300 K, on a structure that the potential relaxed and DFT didn't", "Grüneisen parameter, linear thermal expansion: PET-MAD, quasi-harmonic to first order, on a structure that the potential relaxed and DFT didn't, at 300 K", "heat capacity: PET-MAD, quasi-harmonic to first order, at constant pressure, on a structure that the potential relaxed and DFT didn't, at 300 K"], "in_general": "The potential, not DFT, relaxes the crystal, whose phonons are calculated with it pulled and pushed. Grüneisen's relation gives the expansion, at the volume of 0 K. A potential's phonons can change erratically with strain. Which axis expands most is often wrong. The potential gives the forces and stresses. Our own scripts relax the crystal and take its compliance and force constants by finite differences, phonopy interpolates those, and the scripts sum over the modes.", "caveats": ["This first-order formula was chosen here over the full quasi-harmonic one because it matched measured expansions better, and this crystal may have been among those compared."]}, "values": {"mean_linear_thermal_expansion_at_300_K_by_a_learned_potential_in_10⁻⁶/K": 19.6, "mean_linear_thermal_expansion_from_300_to_1000_K_by_a_learned_potential_in_10⁻⁶/K": null, "mean_Grüneisen_parameter_at_300_K_by_a_learned_potential": 1.1, "thermal_pressure_coefficient_at_300_K_by_a_learned_potential_in_MPa/K": 1.02, "Reuss_bulk_modulus_at_300_K_by_a_learned_potential_in_GPa": "16.8 (and 17.5 at 0 K without vibrations)", "heat_capacity_at_constant_pressure_at_300_K_by_a_learned_potential_in_J/(K·mol_of_atoms)": 24.7, "thermal_expansion_along_a_at_300_K_by_a_learned_potential_in_10⁻⁶/K": 19.6, "thermal_expansion_along_b_at_300_K_by_a_learned_potential_in_10⁻⁶/K": 19.6, "thermal_expansion_along_c_at_300_K_by_a_learned_potential_in_10⁻⁶/K": 19.6}, "structure": {"cell": {"a": 5.568}, "sites": [["Ca", "4a", 0, 0, 0]], "relaxed_in": "r²SCAN", "starting_structure": "a measured one from the Crystallography Open Database"}, "notes_on_the_results": {"notes": ["Thermal expansion, quasi-harmonic to first order, in the learned potential PET-MAD, which learned r²SCAN. The potential itself relaxed the crystal, to 43.15 Å³ per atom, and every value here is for that structure, which DFT didn't relax. The phonons are on a dense mesh, with the crystal pulled and pushed a little. It leaves out electrons, spins, defects, melting and other changes of phase, and any anharmonicity beyond the modes' shift with strain.", "At 300 K the mean linear coefficient is 19.6 × 10⁻⁶/K. The mean coefficient is 15.4 at 100 K, 18.8 at 200 K, 19.9 at 400 K, 20.0 at 500 K and 20.1 at 700 K. By 1000 K its mean length has changed by over 1.7%, beyond which this first-order theory isn't trusted. At face value, and if the crystal stays solid, it gives an average of 20.1 from 300 to 1000 K, which isn't counted as a result. The modes and the stiffness are kept as at 0 K, so a real crystal's coefficient usually rises further when hot.", "At 300 K the coefficient is the mean Grüneisen parameter, 1.10, times the heat capacity, 0.93 J/(K cm³), over three times the bulk modulus, 17.3 GPa by Reuss's bound, all at the volume that zero-point motion gives at 0 K. The first two multiply to the thermal pressure coefficient, by which the pressure rises at fixed volume: 1.02 MPa/K.", "The lowest third of the modes, at 81 cm⁻¹ on average, have a Grüneisen parameter of 0.77, and add 4.6 × 10⁻⁶/K to the mean coefficient. For the middle third (119 cm⁻¹) those are 1.08 and 6.5, and for the highest (154 cm⁻¹) 1.45 and 8.5.", "Zero-point motion changes the static crystal's volume by +0.55%, and warming to 300 K by a further +1.34%. That takes the bulk modulus from the static crystal's 17.5 GPa to 16.8. The heat capacity at 300 K is 24.2 J/(K·mol of atoms) at constant volume, and 24.7 at constant pressure."]}, "run_times": {"this_calculation": ["The learned potential PET-MAD, relaxation (1 atom): 10 s on 4 vCPUs (AMD EPYC).", "The learned potential PET-MAD, relaxation, and quasi-harmonic phonons in supercells (1-atom unit cell): 20 s on 4 vCPUs (AMD EPYC).", "Together these used 2.0 vCPU-minutes."]}}